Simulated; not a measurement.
{"formula": "CaCu3Co4O12", "space_group": "Im-3", "property": "orbital make-up of the electronic states", "method": {"name": "r²SCAN+U (U = 2.3 eV on Co), with Löwdin's projections of the states", "program": "our DFT code", "known_error": "In our tests on eleven compounds of Cr to Ni, VASP's U, which acts on other orbitals than our DFT code's, gave the d states 1 to 9 points more of the valence edge, in one made the lowest empty state another band's, and moved the d states' centre up by up to 0.4 eV and the anion's p down by up to 0.6 in the five where those were compared, while another choice of orbitals often changes a share by 10 to 60% of itself."}, "notes": ["Our DFT code projects the states on free atoms' orbitals, made orthogonal by Löwdin's method, and our own script averages over energy, so counts and shares are approximate.", "A shell's centre is the mean energy of the middle 80% of its filled states, over all its element's atoms, and its marks are the means around their 10% and 90% points. Its count includes its share of the bonds, so a formally empty shell has one too.", "What a shell has below the lowest energy that is counted, as in the 2s bands of N, O and F, is left out, so its count can be short.", "Energies are from the Fermi level, and states are counted down to −12 eV. A shell may have gaps between its marks, so its centre is a mean and needn't be a level. Weight in a distant band can pull a mark far out, and the centre too.", "The U lowers the filled states of the shell that it acts on and raises the empty ones, so these figures depend on its size.", "Densities of states are of both spins, and are converged to about 5%, except beside narrow peaks and in dips. Those at the Fermi level are averaged over about 0.1 eV, so beside a steep edge they take in its tail.", "The rest of the states lies in shells that aren't named, such as most elements' outer s, or in no orbital, as between the atoms. Most metals' empty p shells aren't projected on, so their neighbours' counts and shares take in part of that weight.", "The empty d shell of Ca is projected on for the shares, and not for the counts.", "The d shell of Ca is wide enough to take in part of the neighbours' states, so its weight at the Fermi level can be too high.", "The remaining notes are on the crystal's structure and ground state.", "r²SCAN binds monovalent Cu in oxides too weakly against divalent Cu and the metal, by about 0.1 eV for each Cu atom in our test against measurement. So it makes Cu₂O unstable against CuO and Cu, though the real one is stable.", "r²SCAN+U can choose the wrong magnetic order, or give one to a crystal that really has none."], "caution": "The crystal's structure or ground state is in some doubt; see the notes after the results.", "values": {"filled_shells": {"Cu 3d": {"electrons_per_atom": 9.0, "centre_eV": -2.96, "lower_mark_eV": -5.6, "upper_mark_eV": -1.3}, "Co 3d": {"electrons_per_atom": 7.1, "centre_eV": -2.84, "lower_mark_eV": -5.6, "upper_mark_eV": -0.7}, "O 2p": {"electrons_per_atom": 5.0, "centre_eV": -3.49, "lower_mark_eV": -6.2, "upper_mark_eV": -0.5}}, "states_at_the_fermi_level_per_eV_per_atom": 0.39, "mean_states_per_eV_per_atom_in_ranges_from_the_fermi_level": {"−1.5 to 0 eV": 0.84, "−0.3 to 0 eV": 0.79, "0 to 0.3 eV": 0.17, "0 to 1.5 eV": 0.23}, "shares_at_the_fermi_level_percent": {"O 2p": 66, "Co 3d": 29, "Cu 3d": 2, "Ca 3d": 1, "the rest": 1}, "states_at_the_fermi_level_per_eV_per_atom_of_its_element": {"Ca 3d": 0.053, "Cu 3d": 0.062, "Co 3d": 0.57, "O 2p": 0.43}}, "structure": {"cell": {"a": 7.089}, "sites": [["Ca", "2a", 0, 0, 0], ["Cu", "6b", 0, 0.5, 0.5], ["Co", "8c", 0.25, 0.25, 0.25], ["O", "24g", 0, 0.1751, 0.3095]], "relaxed_in": "r²SCAN+U (U = 2.3 eV on Co)", "starting_structure": "a calculated one from the Materials Project"}, "ground_state": {"method": "r²SCAN+U", "program": "our DFT code", "energy_above_hull_meV_per_atom": 47, "magnetic_order": "ferromagnetic"}, "notes_on_the_results": {"notes": ["Within 1.5 eV of the Fermi level the density of states, per eV and atom and averaged over about 0.1 eV, is highest (1.21) at −1.00 eV. It stays above half of that from −1.23 to −0.08 eV. Unaveraged, it is under 0.002, as in a gap or a very light band, from about +0.28 to +0.78 eV.", "The remaining notes are on the crystal's structure and ground state.", "In its magnetic order, a distortion strains the crystal by up to 0.2%, which is averaged out in the structure that is given.", "The ground state's Fermi level lies about 0.2 eV below a gap of about 0.5 eV, with 1 hole between them for every 20 atoms.", "The crystal comes out as a metal with its U, which suits insulators: a U favours moments, and an order of charges or orbitals that would open a gap can be missed."]}, "run_times": {"this_property": ["Our DFT code, r²SCAN+U single point with density of states, 2 runs (20 atoms, 7×7×7 k-mesh, 13×13×13 k-mesh for the density of states, spin-polarised): 2.3 to 2.4 min each on 16 vCPUs (AMD EPYC).", "Of these, the runs added for the analysis of the shells (methods run: r²SCAN+U) used 39 vCPU-minutes.", "Of these, the runs added for the analysis of the Fermi level (methods run: r²SCAN+U) used 37 vCPU-minutes.", "A calculation may also rest on runs that weren't added for it."]}}